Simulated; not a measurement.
{"formula": "Bi2WO6", "space_group": "Pca2_1", "property": "the gap in a hybrid made for molecules, with unscreened exchange at long range", "method": {"name": "a long-range corrected hybrid, starting from the crystal as relaxed in r²SCAN", "program": "dft", "settings": {"hybrid": "CAM-B3LYP"}, "run_in": "CAM-B3LYP", "as_run": ["The DFT code calculated the crystal as relaxed in r²SCAN, with no atom moved, in CAM-B3LYP, which has 19% exact exchange at short range and 65% at long range, with parameters fitted to molecules."], "in_general": "CAM-B3LYP (Yanai et al., 2004) and LC-ωPBE (Vydrov and Scuseria, 2006) lack a crystal's screening. Spin–orbit coupling and zero-point motion are left out. Allowing for those, in our tests CAM-B3LYP's gaps were 1 to 3 eV too wide in semiconductors and main-group oxides, and LC-ωPBE's 4 to 5, reaching 5 and 7 with partly filled d shells. CAM-B3LYP was within about 1 eV in alkali halides and alkaline-earth fluorides. The DFT code gives the levels and the moments. Our own scripts find the band edges, taking levels between the k-mesh's points from a like hybrid of shorter range.", "caveats": ["Spin–orbit coupling, which is left out, may narrow this gap. In our tests on 266 insulators with bismuth, pooled over methods from PBE and r²SCAN to hybrids and G₀W₀, it took 0.45 eV off the gap in the median, and up to 1.7."]}, "notes": ["The DFT code calculated the crystal as relaxed in r²SCAN, with no atom moved, in CAM-B3LYP, which has 19% exact exchange at short range and 65% at long range, with parameters fitted to molecules."], "structure": {"cell": {"a": 5.48, "b": 16.569, "c": 5.5}, "sites": [["Bi", "4a", 0.0228, 0.0768, 0], ["Bi", "4a", 0.0242, 0.5768, 0.4917], ["W", "4a", -0.0042, 0.7503, 0.0297], ["O", "4a", 0.0701, 0.1422, 0.6092], ["O", "4a", 0.0755, 0.643, 0.0977], ["O", "4a", 0.2149, 0.7694, 0.7952], ["O", "4a", 0.2283, 0.2688, 0.8498], ["O", "4a", 0.2356, 1.0003, 0.2863], ["O", "4a", 0.2352, 0.5005, 0.7766]], "relaxed_in": "r²SCAN", "starting_structure": "a measured one from the Crystallography Open Database"}, "values": {"band_gap_by_CAM-B3LYP_in_eV": 6.3}, "notes_on_the_results": {"notes": ["Band gap (CAM-B3LYP): 6.30 eV, direct, at Γ. Spin–orbit coupling, which is left out, may narrow this gap. In our tests on 266 insulators with bismuth, pooled over methods from PBE and r²SCAN to hybrids and G₀W₀, it took 0.45 eV off the gap in the median, and up to 1.7. r²SCAN's own gap is 2.57 eV, and direct."]}, "run_times": {"this_calculation": ["CAM-B3LYP single point (36 atoms, 18 k-points): 2.7 min on 16 vCPUs (AMD EPYC).", "The DFT code, double-range-separated hybrid single point with band energies, 2 runs (36 atoms, 18 k-points): 2.9 min (bands at 1 k-point) and 8.5 min (bands at 7 k-points) on 16 vCPUs.", "Together these used 3.8 vCPU-hours."]}}